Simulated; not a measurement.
{"formula": "YGa2BO6", "space_group": "C2/c", "property": "Seebeck coefficient against doping and temperature", "of": {"carriers": "electrons"}, "method": {"name": "Boltzmann equation at a constant relaxation time, on HSE06's bands with spin–orbit coupling, as our own script fitted them to its levels and r²SCAN's", "program": "The DFT code and BoltzTraP2 26.3.1", "known_error": "In our only tests with gaps over 1 eV in r²SCAN, on three oxides and TiCoSb, whose gaps reach 2.2 eV, it fell short of all 14 measured coefficients, typically by a third."}, "notes": ["BoltzTraP2 interpolated the bands from 157 k-points that symmetry leaves distinct, and misses further points near the edges by about 1 meV.", "Each mass is that of one parabolic band with as many electrons and the same conductivity or Seebeck coefficient.", "The values without an axis are for grains of all orientations side by side. In so low a symmetry the axes are the conductivity's principal ones, which are found anew at each doping and temperature.", "While one sign of carrier conducts, the coefficient depends on how the relaxation time changes with energy, and not on its length. The second set of values has scattering in proportion to the density of states, which in doped crystals missed measurements by more, nearly always falling short, and sometimes had the wrong sign.", "The highest power factor is sought among the dopings of 10¹⁷ to 10²¹ per cm³ that give the coefficient the carriers' own sign, and leave the Fermi level within 0.5 eV of the gap.", "Doping only moves the Fermi level in the static crystal's bands, which is crude at 10²¹ per cm³. Phonon drag and polarons are left out, and whether the crystal can be so doped or so heated isn't calculated.", "The remaining notes are on the crystal's structure and ground state.", "The gap in r²SCAN is typically 20 to 30% too narrow, by our tests."], "caution": "Some of these results are doubtful; see the notes after them.", "structure": {"cell": {"a": 10.333, "b": 8.498, "c": 5.88, "beta": 117.74}, "sites": [["Y", "4e", 0, 0.1737, 0.25], ["Ga", "8f", 0.1984, 0.433, 0.1473], ["B", "4e", 0, 0.8221, 0.25], ["O", "8f", 0.0859, 0.2636, 0.9843], ["O", "8f", 0.0994, 0.0755, 0.6931], ["O", "8f", 0.1631, 0.4021, 0.4277]], "relaxed_in": "r²SCAN", "starting_structure": "a calculated one from the Alexandria database"}, "values": {"net_doping_per_cm3": [1e+18, 1e+19, 1e+20, 1e+21], "seebeck_coefficient_microvolt_per_K": {"300 K": [-395, -206, -65, null], "600 K": [-486, -291, -119, null], "900 K": [-540, -343, -161, null]}, "seebeck_coefficient_with_scattering_by_density_of_states_microvolt_per_K": {"300 K": [-346, -162, -40, null], "600 K": [-436, -242, -81, null], "900 K": [-488, -292, -115, null]}, "seebeck_coefficient_by_axis_microvolt_per_K": {"best conducting": {"300 K": [-396, -206, -65, null], "600 K": [-486, -291, -119, null], "900 K": [-540, -343, -161, null]}, "second": {"300 K": [-395, -205, -65, null], "600 K": [-486, -291, -119, null], "900 K": [-540, -343, -161, null]}, "third": {"300 K": [-395, -205, -65, null], "600 K": [-486, -291, -119, null], "900 K": [-540, -343, -161, null]}}, "conductivity_over_relaxation_time_1e18_per_ohm_m_s": {"300 K": [0.059, 0.59, 5.5, null], "600 K": [0.057, 0.57, 5.4, null], "900 K": [0.055, 0.55, 5.2, null]}, "conductivity_over_relaxation_time_by_axis_1e18_per_ohm_m_s": {"best conducting": {"300 K": [0.061, 0.6, 5.7, null], "600 K": [0.059, 0.58, 5.6, null], "900 K": [0.056, 0.56, 5.4, null]}, "second": {"300 K": [0.06, 0.6, 5.6, null], "600 K": [0.058, 0.58, 5.5, null], "900 K": [0.056, 0.55, 5.3, null]}, "third": {"300 K": [0.056, 0.56, 5.3, null], "600 K": [0.054, 0.54, 5.2, null], "900 K": [0.052, 0.52, 5.0, null]}}, "fermi_level_above_the_conduction_band_bottom_eV": {"300 K": [-0.05, 0.02, 0.16, null], "600 K": [-0.16, -0.04, 0.14, null], "900 K": [-0.29, -0.11, 0.12, null]}, "conductivity_mass_in_electron_masses": {"300 K": [0.48, 0.48, 0.51, null], "600 K": [0.5, 0.5, 0.52, null], "900 K": [0.51, 0.52, 0.54, null]}, "seebeck_mass_in_electron_masses": {"300 K": [0.47, 0.47, 0.48, null], "600 K": [0.47, 0.47, 0.48, null], "900 K": [0.48, 0.48, 0.49, null]}, "highest_power_factor_over_relaxation_time_1e10_W_per_m_K2_s": {"300 K": 2.8, "600 K": 7.7, "900 K": 14}, "doping_at_that_power_factor_per_cm3": {"300 K": 3e+19, "600 K": 8e+19, "900 K": 1e+20}, "seebeck_coefficient_at_that_power_factor_microvolt_per_K": {"300 K": -131, "600 K": -136, "900 K": -138}, "gap_of_these_bands_eV": 5.37}, "ground_state": {"method": "r²SCAN", "program": "dft", "energy_above_hull_meV_per_atom": 83, "magnetic_order": "none"}, "notes_on_the_results": {"notes": ["The bands are r²SCAN's, corrected by a fit to HSE06's own levels at 38 k-points. Near the edges the fit misses a point that is left out of it by about 3 meV, on average.", "The bands have a gap of 5.37 eV, against a gap of 4.19 eV in r²SCAN with spin–orbit coupling.", "Within 0.3 eV of their bottom, the conduction bands have minima at Γ (one valley).", "A null Seebeck coefficient at one doping is where the Fermi level would lie over 0.5 eV beyond the gap, which wasn't calculated."]}, "run_times": {"this_property": ["r²SCAN+SOC single point with band energies, 5 runs (20 atoms, 45 k-points): from 14 s (bands at 35 k-points) to 60 s (bands at 95 k-points) on 16 vCPUs (Intel Xeon), summing to 2.3 min.", "Gaussian-process model of a hybrid's correction to the bands, 3 runs: 1 to 2 s each on 4 vCPUs (AMD EPYC), summing to 4 s.", "HSE06+SOC single point with band energies, 2 runs (20 atoms, 18 k-points, light settings): 2.4 min (bands at 12 k-points) and 3.5 min (bands at 18 k-points) on 16 vCPUs (Intel Xeon).", "BoltzTraP2, band interpolation and Boltzmann transport (20 atoms, 13 bands, 157 irreducible k-points): 5 s on 4 vCPUs (AMD EPYC).", "BoltzTraP2, band interpolation and search for valleys (20 atoms, 13 bands, 157 irreducible k-points): 3 s on 4 vCPUs (AMD EPYC).", "Together these used 2.2 vCPU-hours."]}}